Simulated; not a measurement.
{"title": "Selective deposition: binding and first reactions of Si₂H₆ [disilane] on dried amorphous SiO₂, with strained, exposed Si and 1.4 free OH per nm²", "notation": "A star marks what is bound to the surface. SiH₃ is silyl.", "series": [{"series": "Selective deposition: Si₂H₆ [disilane] on each surface", "what_changes": "the surface"}, {"series": "Selective deposition: each precursor on dried amorphous SiO₂, with strained, exposed Si and 1.4 free OH per nm²", "what_changes": "the precursor"}], "method": {"slab": "The slab was cut from a glass that the learned potential PET-MAD-S 1.6 quenched from the melt, and that r²SCAN+rVV10 relaxed to zero stress. Its lower part is held, and the cut bonds there are capped with H or OH. That potential chose which silanols to condense, and annealed the top, and r²SCAN+rVV10 then chose among several forms. For this record DFT relaxed all but the 34 held atoms of the slab's 95 (Si₂₉H₈O₅₈), in a periodic cell of 12.05 by 12.04 Å at 91° (1.45 nm²) that is 30 Å high.", "dft": "Plane-wave PAW DFT, with a cutoff of 540 eV (around which the plane waves fade out), the Γ point alone, Gaussian smearing of 0.01 eV and a dipole correction. Each gas is one molecule in a box, at the same cutoff. Structures were converged on r²SCAN+rVV10's own forces, to 0.03 eV/Å unless a doubt says otherwise, by our optimiser, in which a learned potential only chooses the next point. Each energy is then a single point with a search for lower electronic states, magnetic ones included. The values in HSE06-D3(BJ), optB88-vdW, rev-vdW-DF2 and ωB97M-V are such single points on r²SCAN+rVV10's structures, and not those methods' own minima or saddles.", "search_for_poses": "Poses of the whole molecule were proposed by the learned potential PET-MAD-S 1.6.0 and another learned potential, from 240 starts and by brief heating. DFT relaxed 6 of the lowest. The bound state is the lowest that stayed whole, of those and of the reactions' own starts, and a lower one may exist.", "search_for_reactions": "The sorts of reaction were chosen by rule, from the molecule's groups and the face's sites. Each was searched with the potential PET-MAD (PET-MAD-S 1.6, learned from r²SCAN without spin), with D3(BJ) added, from many docked starts at a few sites of each kind and from the lowest poses, by climbing from half-made bonds and by driving them. A second search with a learned potential proposed further paths. DFT followed the likeliest paths of the likeliest sorts, going by their tops and by how firmly their products are held. A product is its own path's, and a lower one may lie at another site. A saddle has a negative curvature in DFT, and was followed down on both sides. No barrier was searched for between the gas, the bound state and a path's own start. A lower path, or another reaction altogether, may exist.", "warnings": "The optimiser's points go through the program's interface for dynamics, which can warn of a trajectory's energy whenever the search jumps to an unrelated structure. A real change of electronic state at a given structure shows against its single point, and is then listed as a doubt.", "states": "All of these are r²SCAN+rVV10's, unless a key names another method. An atom's number is its place in the cell, and a bonded neighbour is any atom within about 1.3 times the sum of the covalent radii, which at a saddle can be a mere contact. Energies count from the surface before the step, with any arriving gas far away. An imaginary wavenumber is from DFT's curvature along a direction that the optimiser's model gave, so its size is a lower limit. Bader's charges are left out where their basins were doubtful, and on a slab with covalent bonds between like atoms, where their signs can mislead. Löwdin's are on another scale, and are too positive by the electrons that their orbitals miss, as their mean shows. A slab's gap and edges are those of the whole thin slab at its k-points, surface states and underside included, so they aren't the material's own. Where a molecule has no bound empty level, its LUMO is a state of its box. The dipole is the whole cell's, and is positive where its positive end is on top. Lists of vibrations hold the other atoms still, and so can give a smaller imaginary one. Positions are those of the molecule and the atoms that hold it, with the vacuum along +z."}, "known_errors": ["This method's transition states missed our check against measurements: r²SCAN+rVV10 put 18 of 19, mostly of small molecules on silicon and metals, lower against the gas than experiments do, and was off by 0.38 eV on average (76% of their mean size, or 3.7 decades in a rate at 250 °C), and rev-vdW-DF2 by 0.30 eV (59%). A second check judged r²SCAN+rVV10's mean errors by pass marks that we fixed beforehand. Its measurements are mostly of small molecules, and its desorptions mostly of weakly bound ones, near 200 K. The 55 free-energy barriers to desorption from metals were 22% off, mostly too high, which passes, but is no better than guessing one value for all (rev-vdW-DF2 was 30% off, mostly too low, and misses). Without Au and Ag r²SCAN+rVV10's error is 32%, which would miss. The 31 on bare oxides and graphite were 18% off, which passes (rev-vdW-DF2 was 29% off, and misses). The 20 prefactors of desorption were 1.5 decades off, mostly too high, which only just passes, but is no better than guessing one value for all. The 16 free-energy barriers to a first reaction on metals were 26% off, mostly too low, which misses (rev-vdW-DF2 was 26% off, mostly too low, and misses). The 14 free-energy barriers to a layer's decomposition on metals were 51% off, mostly too high, which misses, and is no better than guessing one value for all (rev-vdW-DF2 was 50% off, and misses). The worst was four times too high, in a perfect layer that left its fragments no free site, and 3 more layers gave no value. The 10 chances that a precursor reacts at a collision were 4.2 decades off, too high in 8, which misses, and is no better than guessing one value for all (rev-vdW-DF2 was 4.0 decades off, too high in 8, and misses). About half of those references are our estimates from the dose that saturates a face, whereas the calculation is for its best site. The 12 chances that H₂ or CH₄ reacts at a collision with a metal were 1.6 decades off, too high in 12, which passes (rev-vdW-DF2 was 1.0 decades off, too high in 10, and passes). The 43 full layers' densities were 27% off, which misses. On metals the outcome was right for 42 of 43 molecules that react on heating, and 18 of 27 that leave whole, which misses. Another 5 of its slowest cases hadn't ended. No rate was checked for a precursor of Mo, Ru or Hf, on a native oxide, or for any precursor on a layer.", "In r²SCAN+rVV10, 39 bound states moved by 0.02 eV on average (1% of the binding), and by 0.2 eV at most. The tops of 34 fastest reactions moved by 0.11 eV (11% of the barrier): four were lower by 0.1 to 0.5 eV, and three were higher, the worst by 0.8 and 1.2 eV. Once a slower reaction's top fell by 0.5 eV, which made it the fastest. Both searches share their potentials and their rules for sites, so they can miss the same path.", "Outside the rates, energies are electronic ones, extrapolated to no smearing, with no zero-point, thermal or entropy terms and no spin–orbit coupling. They hold for this slab and coverage, and the slab's size wasn't varied for this case.", "The face is one ideal slab, without steps, defects or impurities other than any that its description names, and it carries one such molecule in each cell.", "These are calculated steps on ideal slabs, and no forecast of whether or where a film grows, even where the methods agree. A rule that we built on such steps called 22 of 50 published cases of selective deposition rightly (44%), where always saying “no selectivity” gets 25.", "The dried SiO₂ slab isn't in its lowest form. The values here count from the slab as it was prepared, unless they say otherwise."], "doubts": ["This is one patch of 1.5 nm² of one glass, whose sites differ from each other and from other patches'. It has strained small rings, and hollows about 5 Å deep. Its two silanols are a vicinal pair, with no hydrogen bond. One top Si is strongly flattened, and may be unusually reactive.", "Some of these results are doubtful; see the notes after them."], "binding": {"value": {"quantity": "adsorption energy, which is negative where it binds. With its sign turned it's the barrier to desorption, if none lies in the way of adsorption", "eV": {"r²SCAN+rVV10": -0.5, "HSE06-D3(BJ)": -0.66, "optB88-vdW": -0.68, "rev-vdW-DF2": -0.48, "ωB97M-V": -0.58}, "agreement": "The slab's 5 methods with dispersion agree on the sign, and span 0.20 eV, or 40% of r²SCAN+rVV10's value."}, "relaxed_poses_above_the_lowest_in_r²SCAN+rVV10_eV": "0.00 (it reacted), 0.49 (it reacted), 0.50 (it reacted), 1.42, 1.42, 1.42. These are the relaxations' own energies, before any search for a lower magnetic state.", "held_by": "no bond or hydrogen bond, going by distances", "shortest_distances_Å": {"its Si to the face's O": 3.25}, "states": {"the surface alone": {"bonded_neighbours_Å": {"O56": "Si41 1.64, Si62 1.65", "Si74": "O63 1.63, O93 1.64, O78 1.64, O77 1.68"}, "bader_charges_e": {"O56": -1.67, "Si74": 3.33}, "loewdin_charges_e": {"O56": -0.82, "Si74": 1.86, "mean of all atoms": 0.07}, "gap_eV": {"r²SCAN+rVV10": 5.8, "HSE06-D3(BJ)": 6.91}, "band_edges_from_the_vacuum_eV": {"r²SCAN+rVV10": {"highest_filled": -8.0, "lowest_empty": -2.2}, "HSE06-D3(BJ)": {"highest_filled": -8.93, "lowest_empty": -2.02}}, "dipole_e_Å": -0.41}, "the free molecule": {"bonded_neighbours_Å": {"Si96": "H97 1.48, H99 1.48, H98 1.48, Si100 2.33"}, "loewdin_charges_e": {"Si96": 0.4, "mean of all atoms": 0.05}, "homo_lumo_gap_eV": {"r²SCAN+rVV10": 7.19, "HSE06-D3(BJ)": 7.47}}, "the bound molecule": {"bonded_neighbours_Å": {"O56": "Si41 1.65, Si62 1.65", "Si74": "O63 1.62, O93 1.64, O78 1.65, O77 1.69", "Si96": "H98 1.48, H97 1.48, H99 1.49, Si100 2.34"}, "loewdin_charges_e": {"O56": -0.82, "Si74": 1.84, "Si96": 0.37, "mean of all atoms": 0.07}, "gap_eV": {"r²SCAN+rVV10": 5.62, "HSE06-D3(BJ)": 6.28}, "dipole_e_Å": -0.34}}, "vibrations": {"method": "r²SCAN+rVV10, harmonic, with imaginary wavenumbers written as negative", "moving_atoms": "H6Si2", "zero_point_energy_less_the_reactants_eV": 0.04, "wavenumbers_per_cm": [2233, 2222, 2219, 2212, 2196, 2178, 969, 953, 946, 937, 904, 828, 630, 622, 433, 397, 379, 270, 193, 103, 78, 58, 48, 38]}, "positions_Å": "Si41 1.37 3.33 11.76; O56 1.79 4.63 12.68; Si62 1.20 6.18 12.75; O63 7.23 2.96 13.20; Si74 7.54 2.64 14.76; O77 6.26 1.57 15.00; O78 8.83 1.74 15.26; O93 7.86 4.17 15.28; Si96 3.93 4.13 15.06; H97 4.47 3.82 13.72; H98 3.38 5.51 15.06; H99 5.06 4.12 16.03; Si100 2.34 2.58 15.78; H101 1.12 2.57 14.92; H102 1.91 2.91 17.17; H103 2.92 1.21 15.78"}, "reactions": [{"sort": "scission of its Si–H bond", "equation": "Si₂H₆ → SiH₂(SiH₃)* + H*, opening one of the face's Si–O bonds", "reacting_bonds": {"where_the_path's_search_began": "with the molecule's Si brought to an O atom bonded to two Si, and its H to a Si atom bonded to four O, across the bond between those", "bonds_to_form": ["Si96–O66", "H97–Si71"], "bonds_to_break": ["Si96–H97", "O66–Si71"]}, "outcome": "One saddle was found on the path.", "clusters": "A value “on a cluster” is the slab's in ωB97M-V, plus the named method's less ωB97M-V's on H12O4Si4, which is cut from each structure around the reacting atoms, with H on its 6 cut bonds. A gas is its own cluster. Those runs are the DFT code's, all-electron and scalar-relativistic, with the functionals in x2c-TZVPPall with added diffuse functions, and with no counterpoise correction. CCSD(T) is on restricted Hartree–Fock orbitals, with a frozen core and frozen natural orbitals, in x2c-TZVPPall, and MP2 adds the step to x2c-QZVPPall with diffuse functions, without extrapolating. Whatever the cluster leaves out, such as most of a molecule's binding by dispersion, stays the hybrid's. As a test of the cut, the change from r²SCAN+rVV10 to ωB97M-V in the barrier differs by 0.01 eV between cluster and slab, or 3% of that value.", "values": [{"quantity": "barrier, from the bound molecule to the highest saddle", "eV": {"r²SCAN+rVV10": 0.35, "HSE06-D3(BJ)": 0.4, "optB88-vdW": 0.45, "rev-vdW-DF2": 0.4, "ωB97M-V": 0.42}, "agreement": "The slab's 5 methods with dispersion span 0.10 eV, or 29% of r²SCAN+rVV10's value."}, {"quantity": "energy of the highest saddle, from the reactants apart", "eV": {"r²SCAN+rVV10": -0.16, "CCSD(T) on a cluster": -0.08, "HSE06-D3(BJ)": -0.26, "optB88-vdW": -0.23, "rev-vdW-DF2": -0.07, "ωB97M-V": -0.16}, "agreement": "The slab's 5 methods with dispersion agree on the sign, and span 0.19 eV, or 119% of r²SCAN+rVV10's value."}, {"quantity": "reaction energy with all the products on the surface, from the reactants apart", "eV": {"r²SCAN+rVV10": -1.69, "CCSD(T) on a cluster": -1.77, "HSE06-D3(BJ)": -1.85, "optB88-vdW": -1.74, "rev-vdW-DF2": -1.54, "ωB97M-V": -1.75}, "agreement": "The slab's 5 methods with dispersion agree on the sign, and span 0.31 eV, or 18% of r²SCAN+rVV10's value."}], "notes": ["In the potential, 2 of the 19 paths that were found reached the product with no saddle."], "states": [{"state": "the path's start", "is": "a minimum", "energy_eV": -0.43, "lengths_Å": {"Si96–O66": 2.83, "H97–Si71": 1.84, "Si96–H97": 1.54, "O66–Si71": 1.71}, "bonded_neighbours_Å": {"O66": "Si57 1.64, Si71 1.71", "Si71": "O65 1.68, O78 1.70, O66 1.71, O90 1.72, H97 1.84", "Si96": "H99 1.48, H98 1.49, H97 1.54, Si100 2.34", "H97": "Si96 1.54, Si71 1.84"}, "bader_charges_e": {"O66": -1.66, "Si71": 3.28, "Si96": 1.6, "H97": -0.72, "sum over the atoms from the gas": 0.06}, "loewdin_charges_e": {"O66": -0.82, "Si71": 1.75, "Si96": 0.51, "H97": -0.12, "mean of all atoms": 0.07}, "gap_eV": {"r²SCAN+rVV10": 5.36, "HSE06-D3(BJ)": 6.35}, "dipole_e_Å": -0.07}, {"state": "the saddle", "is": "a saddle", "energy_eV": -0.16, "lengths_Å": {"Si96–O66": 2.06, "H97–Si71": 1.58, "Si96–H97": 1.66, "O66–Si71": 1.89}, "angles_deg": {"H97–Si96–O66": 73, "Si71–O66–Si96": 88, "Si96–H97–Si71": 116, "O66–Si71–H97": 80}, "imaginary_wavenumber_per_cm": 185, "bonded_neighbours_Å": {"O66": "Si57 1.67, Si71 1.89, Si96 2.06", "Si71": "H97 1.58, O65 1.66, O78 1.69, O90 1.70, O66 1.89", "Si96": "H99 1.48, H98 1.51, H97 1.66, O66 2.06, Si100 2.33", "H97": "Si71 1.58, Si96 1.66"}, "bader_charges_e": {"O66": -1.67, "Si71": 3.27, "Si96": 1.69, "H97": -0.76, "sum over the atoms from the gas": 0.08}, "loewdin_charges_e": {"O66": -0.8, "Si71": 1.69, "Si96": 0.65, "H97": -0.11, "mean of all atoms": 0.07}, "gap_eV": {"r²SCAN+rVV10": 5.17, "HSE06-D3(BJ)": 5.93}, "dipole_e_Å": -0.22}, {"state": "the path's end", "is": "a minimum", "energy_eV": -1.69, "lengths_Å": {"Si96–O66": 1.66, "H97–Si71": 1.45, "Si96–H97": 2.44, "O66–Si71": 3.13}, "bonded_neighbours_Å": {"O66": "Si57 1.62, Si96 1.66", "Si71": "H97 1.45, O78 1.62, O65 1.64, O90 1.66", "Si96": "H99 1.48, H98 1.48, O66 1.66, Si100 2.34", "H97": "Si71 1.45"}, "loewdin_charges_e": {"O66": -0.82, "Si71": 1.61, "Si96": 0.81, "H97": -0.14, "mean of all atoms": 0.07}, "gap_eV": {"r²SCAN+rVV10": 5.4, "HSE06-D3(BJ)": 6.13}, "dipole_e_Å": -0.23}], "vibrations_at_its_top": {"method": "r²SCAN+rVV10, harmonic, with imaginary wavenumbers written as negative", "moving_atoms": "H6OSi3", "zero_point_energy_less_the_reactants_eV": 0.1, "wavenumbers_per_cm": [2262, 2237, 2225, 2201, 2096, 1876, 1524, 1077, 946, 919, 896, 829, 758, 703, 668, 663, 600, 553, 528, 456, 434, 426, 413, 264, 248, 212, 145, 99, 61, -122]}, "positions_Å": {"the saddle": "Si57 11.41 10.66 12.90; O65 10.18 13.46 13.40; O66 10.31 11.13 14.07; Si71 9.17 12.60 14.40; O78 8.50 14.04 14.97; O90 7.71 11.72 14.46; Si96 10.60 10.97 16.10; H97 9.81 12.41 15.84; H98 10.70 11.58 17.47; H99 12.04 10.79 15.78; Si100 9.09 9.20 16.16; H101 7.78 9.70 16.62; H102 9.59 8.18 17.12; H103 9.04 8.70 14.78", "the path's end": "Si57 11.68 10.41 12.84; O65 9.98 13.28 13.46; O66 10.91 10.60 14.26; Si71 8.89 12.96 14.65; O78 8.31 14.44 14.98; O90 7.56 11.98 14.53; Si96 11.38 10.79 15.84; H97 9.61 12.46 15.81; H98 11.71 12.21 16.09; H99 12.67 10.10 16.07; Si100 9.75 9.90 17.27; H101 9.87 10.57 18.59; H102 9.98 8.44 17.45; H103 8.39 10.13 16.73"}}], "other_sorts_that_were_searched": [{"sort": "exchange of its SiH₃ with the face's O–H", "equation": "O–H* + Si₂H₆ → O–SiH₃* + SiH₄", "outcome": "The potential ranked it behind those above, so DFT didn't follow it."}, {"sort": "exchange of its H with the face's O–H", "equation": "O–H* + Si₂H₆ → O–SiH₂(SiH₃)* + H₂", "outcome": "The potential ranked it behind those above, so DFT didn't follow it."}, {"sort": "scission of its Si–SiH₃ bond", "equation": "Si₂H₆ → SiH₃* + SiH₃*", "outcome": "The potential ranked it behind those above, so DFT didn't follow it."}, {"sort": "a reaction in which the face's O–Si bond parts", "equation": "Si₂H₆ → SiH₃* + SiH₃*", "outcome": "A proposed pose had this reaction, but DFT found no way to it from the gas."}], "rates": {"about": "Rates are by transition-state theory, from each named method's energies on r²SCAN+rVV10's structures, with a value for each temperature. The spread is the range of the methods' logarithms. rev-vdW-DF2 and optB88-vdW are close kin, so their agreement shows little. Gases are ideal, with their translation, rigid rotation, symmetry number and spin. Calculated vibrations are r²SCAN+rVV10's harmonic ones, of the whole molecule and of the surface's light atoms that it engages. A small imaginary one counts as real, and any under 50 cm⁻¹ is raised to that. Every site is taken to cover 0.2 nm², to match the calculated one, to ignore its neighbours and to trap each molecule that strikes it while it's empty. Desorption follows from that by detailed balance. “At once” marks a constant over kT/h, about 10¹³ s⁻¹, where this theory fails and no spread is given. A reaction's rate is how fast an unreacted site is converted for good, if that were its only reaction. A product can fall back until its by-product leaves, or until a further step uses it up, which is assumed to take a second. Only the time that a site spends unreacted is counted, so a rate can exceed that step's. The rate includes the wait for a molecule, so it can't exceed the collisions, and methods that all reach that limit may still differ on the barrier. Tunnelling, other conformers and a weakly bound molecule's free gliding are left out, so the spread isn't the whole error. These are single steps on an ideal face, and not rates of growth.", "celsius": [150, 250, 350, 450], "gas_pressure_Pa": 10, "log10_collisions_with_a_site_per_second": [4.5, 4.5, 4.4, 4.4], "the_whole_molecule": {"vibrations": "calculated", "entropy_of_adsorption_J_per_mol_K_at_250_C_and_1_bar": -141, "desorption": {"log10_prefactor_per_second_at_250_C": 15.6, "arrhenius_activation_energy_eV_at_250_C": {"r²SCAN+rVV10": 0.39, "rev-vdW-DF2": 0.36, "optB88-vdW": 0.56, "HSE06-D3(BJ)": 0.54, "ωB97M-V": 0.46}, "log10_rate_constant_per_second": {"r²SCAN+rVV10": [11.0, 11.9, 12.5, 12.9], "rev-vdW-DF2": [11.3, 12.1, 12.7, 13.0], "optB88-vdW": [8.9, 10.2, 11.1, 11.7], "HSE06-D3(BJ)": [9.1, 10.4, 11.2, 11.8], "ωB97M-V": [10.1, 11.2, 11.9, 12.4], "spread": [2.4, 1.9, 1.6, 1.3]}}, "log10_share_of_sites_taken_if_it_did_not_react": {"r²SCAN+rVV10": [-6.5, -7.4, -8.0, -8.5], "rev-vdW-DF2": [-6.8, -7.7, -8.2, -8.7], "optB88-vdW": [-4.4, -5.7, -6.6, -7.3], "HSE06-D3(BJ)": [-4.6, -5.9, -6.8, -7.4], "ωB97M-V": [-5.6, -6.7, -7.4, -8.0], "spread": [2.4, 2.0, 1.6, 1.4]}}, "reactions": [{"equation": "Si₂H₆ → SiH₂(SiH₃)* + H*, opening one of the face's Si–O bonds", "note": "By r²SCAN+rVV10 at 450 °C its product mostly falls back, so its rate rests on the assumed further step, and would be higher if that is quicker.", "vibrations": "calculated", "over_its_transition_state_from_the_bound_molecule": {"log10_prefactor_per_second_at_250_C": 10.7, "arrhenius_activation_energy_eV_at_250_C": {"r²SCAN+rVV10": 0.37, "rev-vdW-DF2": 0.42, "optB88-vdW": 0.47, "HSE06-D3(BJ)": 0.42, "ωB97M-V": 0.44}, "log10_rate_constant_per_second": {"r²SCAN+rVV10": [6.3, 7.2, 7.7, 8.1], "rev-vdW-DF2": [5.7, 6.6, 7.3, 7.8], "optB88-vdW": [5.1, 6.2, 6.9, 7.4], "HSE06-D3(BJ)": [5.7, 6.7, 7.3, 7.8], "ωB97M-V": [5.5, 6.5, 7.2, 7.7], "spread": [1.2, 1.0, 0.8, 0.7]}}, "log10_reverse_rate_constant_per_second": {"r²SCAN+rVV10": [-6.0, -2.5, -0.2, 1.5], "rev-vdW-DF2": [-5.2, -1.9, 0.3, 1.9], "optB88-vdW": [-5.7, -2.3, 0.0, 1.7], "HSE06-D3(BJ)": [-6.6, -3.1, -0.6, 1.1], "ωB97M-V": [-6.6, -3.1, -0.6, 1.1], "spread": [1.4, 1.2, 0.9, 0.8]}, "log10_rate_of_first_reaching_its_product_per_site_per_second": {"r²SCAN+rVV10": [-0.1, -0.2, -0.3, -0.3], "rev-vdW-DF2": [-1.1, -1.0, -1.0, -0.9], "optB88-vdW": [0.7, 0.5, 0.3, 0.2], "HSE06-D3(BJ)": [1.1, 0.8, 0.5, 0.4], "ωB97M-V": [-0.1, -0.2, -0.3, -0.3], "spread": [2.2, 1.8, 1.5, 1.3]}, "log10_rate_per_site_per_second": {"r²SCAN+rVV10": [-0.1, -0.3, -0.5, -1.8], "rev-vdW-DF2": [-1.1, -1.0, -1.5, -2.8], "optB88-vdW": [0.7, 0.5, 0.0, -1.5], "HSE06-D3(BJ)": [1.1, 0.8, 0.5, -0.7], "ωB97M-V": [-0.1, -0.2, -0.4, -1.4], "spread": [2.2, 1.8, 2.0, 2.1]}}]}, "notes_on_the_results": {"doubts": ["The search for poses also met a reacted state (Si₂H₆ → SiH₃* + SiH₃*) at about -1.9 eV in r²SCAN+rVV10, below the bound molecule and every product on the surface that is given. No path to it is given, so the molecule may be held more firmly than these values and rates suggest."]}, "run_times": ["placing of the adsorbate's starts, by geometry alone: 3 s on 4 vCPUs (AMD EPYC).", "relaxations with a learned potential, and not DFT, 2 runs (103 atoms): 3 to 30 s each on one shared H100.", "anneals by molecular dynamics, and relaxations with a learned potential, and not DFT, 3 runs (103 atoms): 33 to 73 s each on one shared H100.", "search for poses with the learned potential PET-MAD-S 1.6.0 and D3 (103 atoms): 2,052 s on 16 vCPUs (AMD EPYC).", "r²SCAN+rVV10 relaxation, with the learned potential PET-MAD choosing the steps, 13 runs (95 to 103 atoms): 36 to 286 s each on 16 vCPUs (AMD EPYC, Intel Xeon).", "r²SCAN+rVV10 single point, with a search for lower electronic states, 11 runs (95 to 103 atoms): 55 to 162 s each on 16 vCPUs (AMD EPYC, Intel Xeon).", "r²SCAN+rVV10 relaxation of a molecule in the DFT code, with the learned potential PET-MAD choosing the steps (8 atoms): 19 s on 8 vCPUs (AMD EPYC).", "r²SCAN+rVV10 single point of a molecule in the DFT code, with a search for lower electronic states (8 atoms): 24 s on 8 vCPUs (AMD EPYC).", "search for the step's paths with the learned potential PET-MAD and D3(BJ), 4 runs (103 atoms): 2,434 to 4,650 s each on 16 vCPUs (AMD EPYC, Intel Xeon).", "first guesses at the step's saddles with the learned potential PET-MAD and D3(BJ), 4 runs (103 atoms): 305 to 487 s each on 16 vCPUs (AMD EPYC, Intel Xeon).", "searches for saddles and their ends with a learned potential, and not DFT, 12 runs (103 atoms): 26 to 294 s each on one shared H100.", "turning groups about their bonds, with no energies, 4 runs: 2 to 3 s each on 4 vCPUs (AMD EPYC).", "checks of the proposed structures with the learned potential PET-MAD and D3(BJ), 4 runs (103 atoms): 142 to 227 s each on 8 vCPUs (AMD EPYC).", "r²SCAN+rVV10 search for saddles and their ends in the DFT code, with the learned potential PET-MAD choosing the steps, 2 runs (103 atoms): 682 to 2,034 s each on 32 vCPUs (AMD EPYC, Intel Xeon).", "rev-vdW-DF2 single point of a molecule in the DFT code, with a search for lower electronic states (8 atoms): 44 s on 8 vCPUs (Intel Xeon).", "optB88-vdW single point of a molecule in the DFT code, with a search for lower electronic states (8 atoms): 39 s on 8 vCPUs (Intel Xeon).", "HSE06-D3(BJ) single point of a molecule in the DFT code, with a search for lower electronic states (8 atoms): 32 s on 8 vCPUs (Intel Xeon).", "ωB97M-V single point of a molecule in the DFT code, with a search for lower electronic states (8 atoms): 153 s on 8 vCPUs (Intel Xeon).", "rev-vdW-DF2 single point, with a search for lower electronic states, 3 runs (95 to 103 atoms): 96 to 182 s each on 16 vCPUs (Intel Xeon).", "optB88-vdW single point, with a search for lower electronic states, 3 runs (95 to 103 atoms): 29 to 40 s each on 16 vCPUs (AMD EPYC).", "HSE06-D3(BJ) single point, with a search for lower electronic states, 3 runs (95 to 103 atoms): 174 to 332 s each on 16 vCPUs (AMD EPYC, Intel Xeon).", "ωB97M-V single point, with a search for lower electronic states, 3 runs (95 to 103 atoms): 379 to 793 s each on 16 vCPUs (AMD EPYC, Intel Xeon).", "rev-vdW-DF2 single points on 3 structures in the DFT code, with a search for lower electronic states (103 atoms): 219 s on 16 vCPUs (Intel Xeon).", "optB88-vdW single points on 3 structures in the DFT code, with a search for lower electronic states (103 atoms): 99 s on 16 vCPUs (AMD EPYC).", "HSE06-D3(BJ) single points on 3 structures in the DFT code, with a search for lower electronic states (103 atoms): 1,563 s on 16 vCPUs (Intel Xeon).", "ωB97M-V single points on 3 structures in the DFT code, with a search for lower electronic states (103 atoms): 1,668 s on 16 vCPUs (AMD EPYC).", "r²SCAN+rVV10 force constants by finite differences in the DFT code, 4 runs (95 to 103 atoms): 200 to 500 s each on 16 vCPUs (AMD EPYC, Intel Xeon).", "r²SCAN+rVV10 force constants by finite differences in the DFT code (8 atoms): 174 s on 8 vCPUs (AMD EPYC).", "single points of a molecule or a capped cluster in HSE06-D3(BJ), ωB97M-V, r²SCAN+rVV10, in a triple-zeta basis, in the DFT code, 5 runs (8 to 20 atoms): 4 to 43 s each on 8 vCPUs (AMD EPYC, Intel Xeon).", "CCSD(T) of a molecule or a capped cluster in a triple-zeta basis, with MP2 in a quadruple-zeta one, in the DFT code, 4 runs (12 to 20 atoms): 84 to 185 s each on 16 vCPUs (AMD EPYC, Intel Xeon).", "CCSD(T) of a molecule or a capped cluster in a triple-zeta basis, with MP2 in a quadruple-zeta one, in the DFT code (8 atoms): 7 s on 8 vCPUs (AMD EPYC)."]}